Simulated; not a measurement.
{"formula": "RbTbSe2", "space_group": "R-3m", "property": "relaxed structure and ground state", "method": {"name": "PBEsol", "program": "our DFT code", "in_general": "The crystal is relaxed with density functional theory in our DFT code, a plane-wave PAW code, using PBEsol, a GGA functional, with spin. DFT starts from a learned potential's guess (PET-MAD or PET-OMat) where that lies near the starting structure, and from the starting structure too where the guess goes far. A few collinear magnetic orders are tried wherever a moment survives, and the relaxation keeps the starting symmetry unless such an order lowers it. All this is at 0 K, for perfectly ordered crystals, without zero-point energy, spin–orbit coupling, a Hubbard U or long-range dispersion forces.", "caveats": ["Holding 4f in the core can leave false steps in formation energy against La and Lu, which keep it in the valence. We haven't measured them in PBEsol. A frozen 4f shell overstates the lanthanides' contraction. In our r²SCAN tests against measured cells, insulators' volumes were typically 2% too large with Pr or Nd and 1 to 2% too small with Dy to Tm, against 0.5% too large with Y, La or Lu.", "Our PAW files hold the 4f electrons of Tb in the core, as those of a trivalent ion, so its 4f moments and levels are left out unless a method treats that shell by name."]}, "notes": ["Tb is calculated as trivalent, with its 4f electrons held in the core, so their moment and levels are left out. Its PAW file is pslibrary's, regenerated by Quantum ESPRESSO 7.5's atomic code with an added f projector that was set by agreement with VASP.", "Holding 4f in the core can leave false steps in formation energy against La and Lu, which keep it in the valence. We haven't measured them in PBEsol. A frozen 4f shell overstates the lanthanides' contraction. In our r²SCAN tests against measured cells, insulators' volumes were typically 2% too large with Pr or Nd and 1 to 2% too small with Dy to Tm, against 0.5% too large with Y, La or Lu."], "values": {"volume_Å3_per_atom": 29.78, "density_g_per_cm3": 5.61, "formation_energy_eV_per_atom": -1.744, "band_gap_eV": 1.74, "least_direct_gap_eV": 2.48, "magnetic_order_without_4f_moments": "none"}, "structure": {"cell": {"a": 4.183, "c": 23.581}, "sites": [["Rb", "3a", 0, 0, 0], ["Tb", "3b", 0, 0, 0.5], ["Se", "6c", 0, 0, 0.2327]], "relaxed_in": "PBEsol", "starting_structure": "a measured one from the Crystallography Open Database", "before_relaxation": {"space_group": "R-3m", "cell": {"a": 4.22, "c": 23.631}, "sites": [["Rb", "3a", 0, 0, 0], ["Tb", "3b", 0, 0, 0.5], ["Se", "6c", 0, 0, 0.2327]]}}, "measured": ["Measured at 153 K: a = 4.220 Å and c = 23.631 Å (Deng et al., Inorganic Chemistry, 2002; COD 4318775). The relaxed volume is 1.9% smaller. In the measured cell, the relaxed fractional coordinates put every atom within 0.01 Å of its measured place."], "notes_on_the_results": {"notes": ["Relaxed RbTbSe₂: space group R-3m, 4 atoms in the primitive cell, 29.78 Å³ per atom, 5.61 g/cm³", "Neighbours: Rb has 6 Se at 3.39 Å [RbSe₆ octahedron, angles 76 to 104°]. Tb has 6 Se at 2.87 Å [TbSe₆ octahedron, angles 87 to 93°]. Se has 3 Tb at 2.87 Å and 3 Rb at 3.39 Å.", "Formation energy: −1.744 eV per atom, from bcc Rb (space group Im-3m), hcp Tb (space group P6_3/mmc) and trigonal Se (space group P3_121).", "Magnetism: no moments survive from a start with parallel spins. Tb's 4f moment is left out, since its 4f electrons are held in the core.", "Band gap (PBEsol): 1.74 eV, indirect, from Γ to the zone-boundary point k = (0, 0.5, 1). The least direct gap is 2.48 eV, at the zone-boundary point k = (0, 0.5, 1). Here k is in the reciprocal axes of the conventional cell."]}, "run_times": {"this_calculation": ["Our DFT code, PBEsol single point, 2 runs (4 atoms): 3 s (100 k-points, spin-polarised) and 3 s (392 k-points) on 4 vCPUs (AMD EPYC).", "Our DFT code, PBEsol relaxation (4 atoms, 100 k-points, 5 steps): 9 s on 4 vCPUs (AMD EPYC).", "Our DFT code, PBEsol single point with band energies, 2 runs (4 atoms, 100 k-points): 2 s (bands at 8 k-points) and 3 s (bands at 68 k-points) on 4 vCPUs (AMD EPYC).", "Together these used 80 vCPU-seconds."]}}